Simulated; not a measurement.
{"formula": "Na3MnCr2Te6", "space_group": "C2/m", "property": "band gap", "method": {"name": "HSE06, without phonons or spin–orbit coupling", "program": "dft", "known_error": "In our tests HSE06 left no gap in two magnets that are measured to have one of about 1 eV or more."}, "notes": ["The calculation keeps the crystal's symmetry, so it could miss a gap that needs orbitals or charges to order, or atoms to pair.", "The remaining notes are on the crystal's structure and ground state.", "r²SCAN+rVV10 can give a metal moments that are too large, or that the real one lacks, and can choose the wrong order."], "structure": {"cell": {"a": 7.02, "b": 12.166, "c": 7.715, "beta": 107.86}, "sites": [["Na", "2a", 0, 0, 0], ["Na", "4g", 0, 0.3366, 0], ["Mn", "2d", 0, 0.5, 0.5], ["Cr", "4h", 0, 0.1666, 0.5], ["Te", "4i", 0.2268, 0, 0.7069], ["Te", "8j", 0.2388, 0.3299, 0.7056]], "relaxed_in": "r²SCAN+rVV10", "starting_structure": "a calculated one from the Alexandria database"}, "values": {"band_gap_eV": 0.0}, "ground_state": {"method": "r²SCAN+rVV10", "program": "dft", "energy_above_hull_meV_per_atom": 24, "band_gap_eV": 0.0, "band_gap_with_spin_orbit_eV": 0.0, "magnetic_order": "ferromagnetic"}, "notes_on_the_results": {"notes": ["It isn't counted as a half-metal in HSE06: the minority spin has a gap of 2.08 eV, but the Fermi level lies at or beyond its lower edge."]}, "run_times": {"this_property": ["HSE06 single point with band energies (12 atoms, 48 k-points, bands at 13 k-points, spin-polarised): 1.8 min on 16 vCPUs (Intel Xeon).", "HSE06 single point with band energies (12 atoms, 48 k-points, bands at 13 k-points, spin-polarised): 78 s on 32 vCPUs (Intel Xeon).", "PBEsol+U single point, 6 runs (12 atoms, 8 k-points, spin-polarised): 11 to 17 s each on 4 vCPUs (Intel Xeon), summing to 85 s.", "PBEsol+U search for the lowest filling of the orbitals (12 atoms, 8 k-points, spin-polarised, light settings): 2.0 min on 4 vCPUs (Intel Xeon).", "Together these used 84 vCPU-minutes."]}}